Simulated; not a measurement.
{"series": "Ce on Ta's site in different crystals", "what_changes": "the host, in order of its band gap", "about": "These values are gathered from the members' own records, and the series may have further members that aren't given here. A pair of members is compared in the methods that have both. The methods disagree on it if two put it in opposite orders, each by more than any stated margin, and it's otherwise too close to tell if one is within that margin. Signs are counted likewise. A percentage is null where the mean size is within the margin. Agreement between methods doesn't show that they're right.", "quantities": [{"quantity": "formation energy from the elements at 0 K, with the Fermi level in mid-gap, in eV", "methods_and_checks": ["The guest comes from its element at 0 K, and any atom that it replaces returns to its own, so no compound limits their chemical potentials. The Fermi level is in the middle of HSE06's gap, and each method has its own lowest charge there. The elements have r²SCAN's structures and magnetic orders in each method, but for weak moments and moves worth under 0.05 eV, and any change that r²SCAN found in a larger supercell is added in each. Unless it's noted otherwise, the r²SCAN and rev-vdW-DF2 values are VASP's, shifted by our DFT code's difference from it on single points in r²SCAN. The HSE06 value comes from the same code and supercells as its levels, with no dispersion forces. The rev-vdW-DF2 value comes from single points in VASP on r²SCAN's structures and spins, at each charge within 0.5 eV of the lowest in r²SCAN. HSE06's and rev-vdW-DF2's formation energies haven't been checked against measurements."], "members": [{"member": "Ta3N5 (Cmcm)", "r²SCAN": 0.81, "rev-vdW-DF2": 0.74}, {"member": "SrBi2Ta2O9 (Cmc2_1)", "note": "HSE06's value rests on elemental Ce and Ta, and a hybrid is poorly suited to a metal with partly filled d bands.", "r²SCAN": 1.46, "HSE06": 0.92, "rev-vdW-DF2": 1.4}, {"member": "Ta2O5 (C2/c)", "note": "HSE06's value rests on elemental Ce and Ta, and a hybrid is poorly suited to a metal with partly filled d bands.", "r²SCAN": 0.69, "HSE06": 0.17, "rev-vdW-DF2": 0.68}, {"member": "LiTaO3 (R3c)", "note": "HSE06's value rests on elemental Ce and Ta, and a hybrid is poorly suited to a metal with partly filled d bands.", "r²SCAN": 1.07, "HSE06": 0.58, "rev-vdW-DF2": 1.08}], "agreement": {"margin": 0.1, "all methods": {"on_each_member's_sign": {"agree": 4, "disagree": 0}, "on_each_pair's_order": {"agree": 5, "disagree": 0, "too_close_to_tell": 1}}, "rev-vdW-DF2 against r²SCAN": {"on_each_member's_sign": {"agree": 4, "disagree": 0}, "on_each_pair's_order": {"agree": 5, "disagree": 0, "too_close_to_tell": 1}, "mean_difference": -0.0325, "mean_absolute_difference_as_percent_of_the_mean_size": 3.7, "mean_absolute_difference_in_changes_between_members_as_percent_of_their_mean_size": 11.3}, "HSE06 against r²SCAN": {"on_each_member's_sign": {"agree": 3, "disagree": 0}, "on_each_pair's_order": {"agree": 3, "disagree": 0}, "mean_difference": -0.517, "mean_absolute_difference_as_percent_of_the_mean_size": 48.1, "mean_absolute_difference_in_changes_between_members_as_percent_of_their_mean_size": 6.5}}}, {"quantity": "the donor level, at which it stops being positive, in eV below the conduction-band bottom", "methods_and_checks": ["Each member is one guest atom in a supercell at one k-point, corrected for the cell's size, and usually by a larger cell in r²SCAN, which in narrow gaps has four. With VASP its structures were searched for in PBEsol and relaxed in r²SCAN, with rVV10 where that is named. The hybrids HSE06 and DD-RSH-CAM, in our DFT code, start mainly from those and from each other's, and r²SCAN's levels are set against HSE06's band edges, so the three aren't independent. Spin–orbit coupling is left out. Where an element has several sites, members may be on different ones. A value that isn't settled is left out, and the members' own records have further doubts. On 104 measured levels r²SCAN was 14% of the gap off on average, which passed our mark. It missed on 3d metals on a site and in Ge. On 105 measured levels HSE06 was 13% of the gap off on average, which passed our mark. It missed on 3d metals on a site, on interstitials and in Ge. On 98 measured levels DD-RSH-CAM was 16% of the gap off on average, which passed our mark. It missed on 3d metals on a site, on interstitials, in Ge, on single acceptors, on interstitial hydrogen and on 3d metals. The tests of the method as it's run here weren't blind: the calculation, and our rules for which values count, were refined after results on those cases had been seen, though nothing was fitted to them. In earlier blind tests against measurement, all three passed our mark on hydrogen and missed it on single donors, and r²SCAN passed it on 3d metals and missed it on single acceptors. A level in the gap is never negative, so the tally of signs says nothing here."], "members": [{"member": "SrBi2Ta2O9 (Cmc2_1)", "note": "It is (+1/−1) in each method.", "r²SCAN": 2.72, "HSE06": 2.65, "DD-RSH-CAM": 2.89}, {"member": "Ta2O5 (C2/c)", "note": "It is (+1/−1) in each method.", "r²SCAN": 3.84, "HSE06": 3.73, "DD-RSH-CAM": 3.97}, {"member": "LiTaO3 (R3c)", "note": "It is (+1/−1) in each method.", "r²SCAN": 4.24, "HSE06": 4.12, "DD-RSH-CAM": 4.47}], "agreement": {"margin": 0.05, "all methods": {"on_each_member's_sign": {"agree": 3, "disagree": 0}, "on_each_pair's_order": {"agree": 3, "disagree": 0}}, "HSE06 against r²SCAN": {"on_each_member's_sign": {"agree": 3, "disagree": 0}, "on_each_pair's_order": {"agree": 3, "disagree": 0}, "mean_difference": -0.1, "mean_absolute_difference_as_percent_of_the_mean_size": 2.8, "mean_absolute_difference_in_changes_between_members_as_percent_of_their_mean_size": 3.3}, "DD-RSH-CAM against r²SCAN": {"on_each_member's_sign": {"agree": 3, "disagree": 0}, "on_each_pair's_order": {"agree": 3, "disagree": 0}, "mean_difference": 0.177, "mean_absolute_difference_as_percent_of_the_mean_size": 4.9, "mean_absolute_difference_in_changes_between_members_as_percent_of_their_mean_size": 6.6}}}, {"quantity": "the acceptor level, at which it turns negative, in eV above the valence-band top", "methods_and_checks": ["Each member is one guest atom in a supercell at one k-point, corrected for the cell's size, and usually by a larger cell in r²SCAN, which in narrow gaps has four. With VASP its structures were searched for in PBEsol and relaxed in r²SCAN, with rVV10 where that is named. The hybrids HSE06 and DD-RSH-CAM, in our DFT code, start mainly from those and from each other's, and r²SCAN's levels are set against HSE06's band edges, so the three aren't independent. Spin–orbit coupling is left out. Where an element has several sites, members may be on different ones. A value that isn't settled is left out, and the members' own records have further doubts. On 104 measured levels r²SCAN was 14% of the gap off on average, which passed our mark. It missed on 3d metals on a site and in Ge. On 105 measured levels HSE06 was 13% of the gap off on average, which passed our mark. It missed on 3d metals on a site, on interstitials and in Ge. On 98 measured levels DD-RSH-CAM was 16% of the gap off on average, which passed our mark. It missed on 3d metals on a site, on interstitials, in Ge, on single acceptors, on interstitial hydrogen and on 3d metals. The tests of the method as it's run here weren't blind: the calculation, and our rules for which values count, were refined after results on those cases had been seen, though nothing was fitted to them. In earlier blind tests against measurement, all three passed our mark on hydrogen and missed it on single donors, and r²SCAN passed it on 3d metals and missed it on single acceptors. A level in the gap is never negative, so the tally of signs says nothing here."], "members": [{"member": "SrBi2Ta2O9 (Cmc2_1)", "note": "It is (+1/−1) in each method.", "r²SCAN": 1.05, "HSE06": 1.11, "DD-RSH-CAM": 1.55}, {"member": "Ta2O5 (C2/c)", "note": "It is (+1/−1) in each method.", "r²SCAN": 0.9, "HSE06": 1.02, "DD-RSH-CAM": 1.67}, {"member": "LiTaO3 (R3c)", "note": "It is (+1/−1) in each method.", "r²SCAN": 1.2, "HSE06": 1.3, "DD-RSH-CAM": 2.07}], "agreement": {"margin": 0.05, "all methods": {"on_each_member's_sign": {"agree": 3, "disagree": 0}, "on_each_pair's_order": {"agree": 2, "disagree": 1}}, "HSE06 against r²SCAN": {"on_each_member's_sign": {"agree": 3, "disagree": 0}, "on_each_pair's_order": {"agree": 3, "disagree": 0}, "mean_difference": 0.0933, "mean_absolute_difference_as_percent_of_the_mean_size": 8.9, "mean_absolute_difference_in_changes_between_members_as_percent_of_their_mean_size": 20.0}, "DD-RSH-CAM against r²SCAN": {"on_each_member's_sign": {"agree": 3, "disagree": 0}, "on_each_pair's_order": {"agree": 2, "disagree": 1}, "mean_difference": 0.713, "mean_absolute_difference_as_percent_of_the_mean_size": 67.9, "mean_absolute_difference_in_changes_between_members_as_percent_of_their_mean_size": 123.3}}}]}